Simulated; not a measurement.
{"formula": "Ca6As2PS", "space_group": "P2_1/c", "property": "electric field gradients and quadrupole couplings", "method": {"name": "r²SCAN+rVV10", "program": "dft", "known_error": "In our tests on 74 crystals, none a known magnet or with a U, 83 quadrupole couplings lay typically 10% from the measured ones, but small ones can be far off, and in four salts with nearly degenerate d orbitals Fe's Mössbauer splittings were mostly 1.6 to 3 times too large."}, "notes": ["The gradients are for atoms at rest. Vzz is the tensor's principal value of largest size. A coupling is the size of eQVzz/h, for the isotope's tabulated quadrupole moment Q (Stone, IAEA, INDC(NDS)-0833, 2021). A site's number counts its element's sites in the structure's order.", "The gradients are those of the magnetic state, whose order, uneven filling of the orbitals or slight distortion can give a site a gradient or an asymmetry that the structure's symmetry forbids. Where it makes a site's atoms differ, the largest is given. An NQR line leaves out the hyperfine field of that order, which would split it."], "caution": "Some of these results are doubtful; see the notes after them.", "values": {"sites": {"Ca1": {"Vzz_1e21_V_per_m2": 2.86, "asymmetry": 0.21, "isotope": "43Ca", "quadrupole_coupling_size_MHz": 2.82, "highest_NQR_line_MHz": 0.603}, "Ca2": {"Vzz_1e21_V_per_m2": -3.85, "asymmetry": 0.46, "isotope": "43Ca", "quadrupole_coupling_size_MHz": 3.8, "highest_NQR_line_MHz": 0.797}, "Ca3": {"Vzz_1e21_V_per_m2": -2.88, "asymmetry": 0.8, "isotope": "43Ca", "quadrupole_coupling_size_MHz": 2.84, "highest_NQR_line_MHz": 0.568}, "As": {"Vzz_1e21_V_per_m2": -5.14, "asymmetry": 0.76, "Vzz_axis": "towards a neighbouring Ca", "isotope": "75As", "quadrupole_coupling_size_MHz": 38.7, "highest_NQR_line_MHz": 21.1}, "P": {"Vzz_1e21_V_per_m2": 2.72, "asymmetry": 0.94}, "S": {"Vzz_1e21_V_per_m2": -2.28, "asymmetry": 0.74, "isotope": "33S", "quadrupole_coupling_size_MHz": 3.83, "highest_NQR_line_MHz": 2.08}}}, "structure": {"cell": {"a": 6.965, "b": 7.724, "c": 12.263, "beta": 124.3}, "sites": [["Ca", "4e", 0.0998, 0.0635, 0.2491], ["Ca", "4e", 0.25, 0.6899, 0.0717], ["Ca", "4e", 0.3932, 0.1854, 0.073], ["As", "4e", 0.2878, 0.0935, 0.7482], ["P", "2a", 0, 0, 0], ["S", "2d", 0.5, 0, 0.5]], "relaxed_in": "r²SCAN+rVV10", "starting_structure": "a calculated one from the Alexandria database"}, "ground_state": {"method": "r²SCAN+rVV10", "program": "dft", "energy_above_hull_meV_per_atom": 110, "magnetic_order": "ferromagnetic", "kind_of_order_is_decided_in_this_method": false}, "notes_on_the_results": {"notes": ["By Löwdin's projections, As's p orbital along the axis of Vzz holds 1.45 electrons, and the two across it 1.42 each on average. These counts move charge from anions to cations, so they compare only between sites with like neighbours, and to about 0.03 electron. In our tests an imbalance of under 0.2 electron followed the gradient poorly.", "At Ca1, Ca2, Ca3, P and S, a coarser mesh of k-points may change the gradient by up to a quarter, or by 0.04 × 10²¹ V/m² where it is small.", "Where the asymmetry is near 1, Vzz's sign and axis say little.", "The remaining notes are on the crystal's structure and ground state.", "DFT often gives a metal weak moments that the real one lacks, so this one's may not be real.", "The ground state's bands, in r²SCAN+rVV10, touch or overlap only slightly, and that functional can close a real gap."]}, "run_times": {"this_property": ["r²SCAN+rVV10 single point with electric field gradients, 2 runs (20 atoms, spin-polarised): 2.1 min (168 k-points) and 4.0 min (350 k-points) on 16 vCPUs (Intel Xeon).", "r²SCAN+rVV10 single point (20 atoms, 168 k-points, spin-polarised): 4.4 min on 16 vCPUs (Intel Xeon).", "Together these used 2.8 vCPU-hours."]}}